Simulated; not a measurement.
{"fragment": "Al(acac)Cl2", "formula": "AlC5H7O2Cl2", "abbreviations": {"acac": "acetylacetonate, C5H7O2"}, "face": "NiAl(100)", "about": "Part of a network of reactions for the thermal atomic layer deposition of NiAl on itself. The slab was cut from the crystal at rev-vdW-DF2's lattice (a = 2.881 Å), and is 8.6 Å thick, with its lowest 57% of atoms held and Al outermost. In rev-vdW-DF2 its surface energy is 26% above that of the lowest face that was tried, (110), at chemical potentials midway between those of the film's equilibria with its two neighbouring solids. In rev-vdW-DF2's tests of this slab with Cl, CO and an adatom, a finer k-mesh than the energies' moved an energy of adsorption by up to 0.02 eV (1.4%), a wider cell (where the site was the same) by 0.007 eV (0.4%), and more held layers by 0.03 eV (1.9%), where the percentages are of those energies' mean size.", "method": "Plane-wave PAW DFT. rev-vdW-DF2 made the structures and vibrations, from starts that learned potentials proposed, and r²SCAN+rVV10, optB88-vdW and RPBE are single points on those structures. optB88-vdW is close kin to rev-vdW-DF2, so their agreement shows little, and RPBE has no dispersion, so it binds large fragments too weakly. A star marks what is adsorbed. Each fragment is alone in its cell on a clean face, where a film that grows is crowded and rough. Energies are electronic, with no zero-point energy unless they say so. The slab is Al72Ni54, with its lowest 72 atoms held, in a cell of 1.49 nm² by 27.5 Å, with a dipole correction. Its k-mesh is 2×2 shifted for structures and 3×3 shifted for energies, which are extrapolated from a Gaussian smearing of 0.2 eV. Each energy had a search for lower electronic states. rev-vdW-DF2's also tested for a magnet, and the other methods have spin only where it found one. Free molecules and solids were relaxed in rev-vdW-DF2 too, in cells and meshes of their own, and each method has one cutoff for them and the slab. Atoms count as bonded within 1.22 times the sum of their covalent radii plus 0.1 Å, and hollows of different stacking aren't told apart. Wavenumbers are with the slab held still, so by the reduced mass the stretch of a bond to one of its atoms is too low, by up to about half where that atom is much the lighter.", "search": "The learned potential PET-MAD relaxed 112 starts, which were made by docking it at random sites. It then tried 96 changes to the lowest. Another learned potential relaxed 144 more starts. DFT relaxed 4 of the proposed structures.", "known_errors": ["Against 9 binding energies of H, O and small molecules on Ru, Rh and Ir, derived from measurements, the mean absolute error was 0.33 eV (29% of the mean size) in rev-vdW-DF2, 0.49 (43%) in r²SCAN+rVV10, 0.33 (29%) in optB88-vdW and 0.29 (25%) in RPBE. In rev-vdW-DF2, all of them were too strong. RPBE's error is mostly that of NH₃ and two alkanes, which it binds too weakly or not at all. In rev-vdW-DF2, 7 differences between them of over 0.2 eV (0.61 on average) were 25% off, and 100% had the right sign. So rev-vdW-DF2 missed our pass mark (0.2 eV and 25%, with differences under 50% off and 85% right in sign). Trends between faces are barely tested. No measured case had a halogen, a precursor or a large ligand, or was on Mo or a compound.", "In all 26 whole reactions that were checked against tabulated enthalpies (of metal halides, carbonyls and RuO₄), all four methods put the way from the gaseous precursor to the film too far uphill, by a mean 1.6 to 1.9 eV a molecule (47% to 57% of the mean size). Their spread doesn't show this error, and how it's shared among the steps is unknown.", "A random 75 early fragments were searched again, about three times as hard and from another seed. In rev-vdW-DF2 that found a state over 0.1 eV lower (3% of a mean formation energy) in 6 of them, by at most 0.8 eV. The larger ones among them had had about 50 to 65 starts on PET-MAD, where later ones have 112."], "first_starts_that_became_something_else_on_PET-MAD": {"Al(acac)Cl* + Cl*": 28, "Al(acac)* + 2 Cl*": 6, "AlO(CH3CCHC(CH3)O)Cl* + Cl*": 3, "AlO(CH3CCHC(CH3)O)Cl2*": 2}, "adsorption_energy_eV": {"reaction": "Al(acac)Cl2(g) → Al(acac)Cl2*", "rev-vdW-DF2": -3.55, "r²SCAN+rVV10": -3.85, "optB88-vdW": -3.69, "RPBE": -1.57, "signs": "agree"}, "desorption": {"about": "Whole, by detailed balance with an ideal gas, assuming that every collision sticks with no barrier, on 15 sites a nm². It may react sooner. The adsorbate's atoms vibrate harmonically on a rigid slab, with imaginary modes and those under 50 cm⁻¹ raised to that, which understates the entropy of what is loosely bound.", "°C": [200, 300, 400], "rev-vdW-DF2_zero_point_change_on_adsorbing_eV": -0.04, "free_energy_of_adsorption_at_10_Pa_eV": {"rev-vdW-DF2": [-2.04, -1.72, -1.41], "r²SCAN+rVV10": [-2.34, -2.02, -1.71], "optB88-vdW": [-2.18, -1.86, -1.55], "RPBE": [-0.06, 0.26, 0.58]}, "log10_rate_constant_per_s": {"rev-vdW-DF2": [-18.0, -11.4, -6.9], "r²SCAN+rVV10": [-21.2, -14.1, -9.1], "optB88-vdW": [-19.5, -12.6, -7.9], "RPBE": [3.2, 6.0, 8.0], "range": [24.4, 20.1, 17.1], "range_without_RPBE": [3.2, 2.7, 2.2]}}, "in_rev-vdW-DF2": {"bonded": "Al to 3 Al; O to 1 Al (×2); C to 1 Al; Cl to 1 Al", "bonds_to_the_slab_Å": {"Al1–Al(s)": [2.77, 2.84, 3.17], "O7–Al(s)": [1.87], "C10–Al(s)": [2.12], "O15–Al(s)": [1.83], "Cl16–Al(s)": [2.24]}, "own_bonds_Å": {"C2–C6": 1.49, "Al1–O7": 1.95, "C6–O7": 1.4, "C6–C8": 1.36, "C8–C10": 1.48, "C10–C11": 1.52, "Al1–O15": 1.9, "C10–O15": 1.49, "Al1–Cl16": 2.72, "Al1–Cl17": 2.14}, "bader_charge_e": -2.44, "bader_charges_e": {"Al1": 1.75, "C2": 0.03, "C6": 0.37, "O7": -1.43, "C8": -0.1, "C10": -0.12, "C11": 0.03, "O15": -1.42, "Cl16": -0.85, "Cl17": -0.81}, "work_function_eV": {"clean": 4.24, "with_it": 4.44}, "largest_move_of_a_slab_atom_Å": 0.25, "wavenumbers_cm-1": "58 68 83 89 98 120 130 150 168 192 200 232 250 257 270 285 326 358 381 425 473 486 521 545 575 704 730 831 859 920 988 1001 1011 1052 1140 1162 1274 1348 1355 1404 1411 1418 1439 1572 2903 2911 2961 2973 2998 3027 3057", "poses_and_their_eV_above_it_on_the_structures_mesh": [["Al to 3 Al; O to 1 Al (×2); C to 1 Al; Cl to 1 Al", 0.0], ["Al to 1 Al; O to 1 Al (×2); C to 1 Al; Cl to 1 Al", 0.28], ["Al to 4 Al and 1 Ni; C to 1 Al; O to 1 Al (×2); Cl to 1 Al (×2)", 0.35]], "structure_Å": "Al1 0.00 0.00 2.22; C2 0.25 -3.87 3.14; H3 0.74 -3.38 4.00; H4 -0.41 -4.66 3.51; H5 1.05 -4.32 2.53; C6 -0.50 -2.84 2.38; O7 0.32 -1.88 1.78; C8 -1.86 -2.67 2.41; H9 -2.42 -3.44 2.95; C10 -2.65 -1.52 1.93; C11 -3.68 -1.08 2.97; H12 -4.28 -0.25 2.59; H13 -4.36 -1.91 3.21; H14 -3.18 -0.75 3.90; O15 -1.78 -0.35 1.65; Cl16 2.71 -0.12 2.26; Cl17 -0.12 0.10 4.36; Al(s) 0.44 1.85 0.20; Al(s) -1.57 -0.05 -0.14; Al(s) 0.55 -2.13 -0.06; Al(s) -3.49 -2.05 0.06; Al(s) 2.61 -0.08 0.03"}, "run_times": ["a search for a fragment's poses with the learned potential PET-MAD (143 atoms): 1,163 s on 16 vCPUs (AMD EPYC).", "relaxations with a learned potential, and not DFT (143 atoms): 21 s on one shared H100.", "rev-vdW-DF2 relaxation of a slab, 5 runs (126 to 143 atoms): 69 to 686 s each on 16 vCPUs (Intel Xeon).", "rev-vdW-DF2 single point on a slab, with a search for lower electronic states, 3 runs (126 to 143 atoms): 41 to 1,482 s each on 16 vCPUs (AMD EPYC, Intel Xeon).", "r²SCAN+rVV10 single point on a slab, with a search for lower electronic states, 2 runs (126 to 143 atoms): 311 to 506 s each on 16 vCPUs (Intel Xeon).", "optB88-vdW single point on a slab, with a search for lower electronic states, 2 runs (126 to 143 atoms): 187 to 259 s each on 16 vCPUs (Intel Xeon).", "RPBE single point on a slab, with a search for lower electronic states, 2 runs (126 to 143 atoms): 196 to 208 s each on 16 vCPUs (Intel Xeon).", "rev-vdW-DF2 force constants of an adsorbate by finite differences in the DFT code, 3 runs (143 atoms): 1,272 to 1,369 s each on 16 vCPUs (Intel Xeon)."]}